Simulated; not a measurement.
{"formula": "P2Se", "space_group": "P2_1/m", "property": "band gap under pressure", "method": {"name": "r²SCAN+rVV10, from cells of slightly less and more volume with the shape and atoms relaxed, at 0 K", "program": "dft", "known_error": "In our tests of r²SCAN on nine mostly stiff crystals without moments, the gap's dE/d ln V was on average 1.0 eV from the measured one and its dE/dP 7 meV per GPa, though a soft crystal's error per GPa can be many times that."}, "notes": ["Its molecules, chains or layers are only weakly bound to one another, so the modulus, and any slope per GPa, is rough."], "caution": "The crystal's structure or ground state is in some doubt; see the notes after the results.", "structure": {"cell": {"a": 5.28, "b": 3.391, "c": 7.475, "beta": 107.5}, "sites": [["P", "2e", 0.0317, 0.25, 0.1048], ["P", "2e", 0.6186, 0.25, 0.133], ["Se", "2e", 0.311, 0.25, 0.6459]], "relaxed_in": "r²SCAN+rVV10", "starting_structure": "a calculated one from the Alexandria database"}, "values": {"gap_slope_with_pressure_meV_per_GPa": -65.1, "gap_slope_with_log_volume_eV": 1.61, "least_direct_gap_slope_with_log_volume_eV": -1.14, "hydrostatic_bulk_modulus_GPa": 24.7}, "ground_state": {"method": "r²SCAN+rVV10", "program": "dft", "energy_above_hull_meV_per_atom": 38, "band_gap_eV": 0.31, "magnetic_order": "none"}, "notes_on_the_results": {"notes": ["With 1% less and more volume (steps of 0.01 in ln V), and the shape and atoms relaxed, the pressure changes by +0.26 and −0.24 GPa, which is a bulk modulus of 24.7 GPa. Each 1% of volume changes a by 0.28%, b by 0.08% and c by 0.59%, and the angles too.", "The r²SCAN+rVV10 gap changes by −16 meV when squeezed and by +16 meV when stretched, so dE/d ln V is 1.61 eV and dE/dP is −65.1 meV per GPa.", "The least direct gap changes by +11 meV when squeezed and by −12 meV when stretched, so its dE/d ln V is −1.14 eV and its dE/dP is 46.2 meV per GPa.", "The remaining notes are on the crystal's structure and ground state.", "In r²SCAN+rVV10, a gap as narrow as this crystal's is often half the real one, or less."]}, "run_times": {"this_property": ["r²SCAN+rVV10 relaxation in a fixed cell, 7 runs (6 atoms, 288 k-points): from 6 s (1 step) to 15 s (6 steps) on 16 vCPUs (AMD EPYC), summing to 75 s.", "r²SCAN+rVV10 single point with band energies, 3 runs (6 atoms): from 11 s (180 k-points, bands at 71 k-points) to 12 s (180 k-points, bands at 81 k-points) on 4 vCPUs (AMD EPYC), summing to 34 s.", "Together these used 22 vCPU-minutes."]}}